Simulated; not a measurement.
{"formula": "TlAg2RuBr8", "space_group": "P2/m", "property": "Mössbauer parameters", "of": {"nucleus": "99Ru"}, "method": {"name": "r²SCAN+rVV10", "program": "dft", "known_error": "In our tests its isomer shifts missed 11 measured ones by 0.06 mm/s on average, of a range of 1.9."}, "notes": ["The parameters are for atoms at rest. Velocities are for the γ ray of 89.4 keV. The coupling is eQVzz, for the excited level's tabulated quadrupole moment Q of +231 mb (Stone, IAEA, INDC(NDS)-0833, 2021).", "The hyperfine field rests on the calculated magnetic order, leaves out its orbital and dipolar parts, which can be as large, and isn't given as a value. In our tests on two oxides, with parallel spins, it was 0.9 and 2.9 times the measured one.", "The isomer shift is against Ru metal, from the density at the nucleus by a straight line that is fitted to the measured shifts of 11 sites. Four of those are complex ions, which we calculated in salts of our own choice. We haven't compared this nucleus's calculated couplings with measured ones.", "Spin–orbit coupling is left out, which can move the gradients at and beside Tl. In our tests it moved some heavy elements' by next to nothing, and Bi's in Bi₂Se₃ by over half.", "The gradients are those of the magnetic state, whose order, uneven filling of the orbitals or slight distortion can give a site a gradient or an asymmetry that the structure's symmetry forbids.", "The gradient at Ru depends on how its open d shell is filled, which spin–orbit coupling, left out here, can change. In our tests on four salts of Fe with nearly degenerate d orbitals, the splittings were mostly 1.6 to 3 times too large.", "The remaining notes are on the crystal's structure and ground state.", "Without a U, r²SCAN+rVV10 can turn an insulating oxide or halide with moments into a metal.", "The magnetic orders were compared without spin–orbit coupling, which is strong on Ru, and can change which is lowest.", "r²SCAN+rVV10 can give a metal moments that are too large, or that the real one lacks, and can choose the wrong order."], "caution": "Some of these results are doubtful; see the notes after them.", "structure": {"cell": {"a": 6.414, "b": 7.93, "c": 6.994, "beta": 111.63}, "sites": [["Tl", "1a", 0, 0, 0], ["Ag", "2k", 0, 0.2492, 0.5], ["Ru", "1b", 0, 0.5, 0], ["Br", "2m", 0.2577, 0, 0.7482], ["Br", "2n", 0.2221, 0.5, 0.7757], ["Br", "4o", 0.2533, 0.2774, 0.2202]], "relaxed_in": "r²SCAN+rVV10", "starting_structure": "a calculated one from the Alexandria database"}, "values": {"sites": {"Ru": {"isomer_shift_mm_per_s": -0.68, "quadrupole_coupling_mm_per_s": -0.34, "Vzz_1e21_V_per_m2": -4.38, "asymmetry": 0.05, "Vzz_axis": "towards a neighbouring Br", "contact_hyperfine_field_T": null}}}, "ground_state": {"method": "r²SCAN+rVV10", "program": "dft", "energy_above_hull_meV_per_atom": 1, "magnetic_order": "antiferromagnetic"}, "notes_on_the_results": {"notes": ["At Ru, a coarser mesh of k-points changes the quadrupole coupling by 0.04 mm/s.", "At Ru the calculation gives a contact hyperfine field of size 8.2 T.", "By Löwdin's projections, Ru's d orbitals hold 7.03 electrons, and dxy + dx²−y² − (dxz + dyz)/2 − dz² is −0.02, with z along the axis of Vzz. These counts move charge from anions to cations, so they compare only between sites with like neighbours, and to about 0.03 electron. A positive imbalance makes Vzz more positive, but uneven p orbitals, which aren't counted, often outweigh it."]}, "run_times": {"this_property": ["r²SCAN+rVV10 single point with electric field gradients, 2 runs (24 atoms, spin-polarised): 2.5 min (144 k-points) and 6.8 min (288 k-points) on 16 vCPUs (Intel Xeon).", "r²SCAN+rVV10 single point (24 atoms, 168 k-points, spin-polarised): 5.1 min on 16 vCPUs (Intel Xeon).", "Together these used 3.8 vCPU-hours."]}}